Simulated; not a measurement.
{"formula": "CuBSe2", "space_group": "C2/m", "property": "plasma frequency and Fermi velocity", "method": {"name": "r²SCAN", "program": "The DFT code and BoltzTraP2 26.3.1", "known_error": "In our tests on 28 metals, its plasma frequencies missed the measured ones by 13% in the median and were mostly too high, most of all in the magnets Fe and FeSn, at 1.7 and 2.6 times the measured."}, "notes": ["BoltzTraP2 interpolated the bands from 8611 irreducible k-points. The sums over the Fermi surface are at 300 K, without spin–orbit coupling. The plasma frequency is Drude's, unscreened. All electrons are taken to have one mean free path λ, which isn't calculated. Correlations that make electrons heavier are left out.", "The remaining notes are on the crystal's structure and ground state.", "r²SCAN puts Cu's and Ag's filled d levels too high, so such a compound's gap is typically 0.6 to 1.1 eV too narrow, and can close."], "values": {"plasma_frequency_eV": 2.69, "rms_fermi_velocity_1e5_m_per_s": 5.78, "resistivity_times_mean_free_path_1e-16_ohm_m2": 41.2, "lowest_plasma_frequency_eV": 1.35, "highest_plasma_frequency_eV": 4.12, "resistivity_times_mean_free_path_along_best_axis_1e-16_ohm_m2": 18.6, "resistivity_times_mean_free_path_along_worst_axis_1e-16_ohm_m2": 134}, "structure": {"cell": {"a": 10.091, "b": 7.264, "c": 4.068, "beta": 95.25}, "sites": [["Cu", "4e", 0.25, 0.25, 0], ["B", "4i", 0.0398, 0, 0.3288], ["Se", "4g", 0, 0.2218, 0], ["Se", "4i", 0.2452, 0, 0.3774]], "relaxed_in": "r²SCAN", "starting_structure": "a calculated one from the Alexandria database"}, "ground_state": {"method": "r²SCAN", "program": "dft", "energy_above_hull_meV_per_atom": 99, "magnetic_order": "none"}, "notes_on_the_results": {"notes": ["The plasma frequency is 4.12 eV along a, 1.71 along b and 1.35 normal to the ab plane, with a root mean square of 2.69. On their own k-mesh, these sums have 0.15 states per eV and atom at the Fermi level.", "The resistivity times λ is 18.6 × 10⁻¹⁶ Ω m² along a, 85.6 along b and 134 normal to the ab plane, with a harmonic mean of 41.2.", "The remaining notes are on the crystal's structure and ground state.", "Another structure of this formula, one from the Materials Project in space group I-42d, lies 57 meV per atom below the crystal."]}, "run_times": {"this_property": ["r²SCAN single point with band energies, 14 runs (8 atoms, 320 k-points): from 12 s (bands at 152 k-points) to 36 s (bands at 1,525 k-points) on 16 vCPUs (AMD EPYC), summing to 5.4 min.", "BoltzTraP2, band interpolation and Boltzmann transport, 4 runs (8 atoms, 2 bands): from 3 s (152 irreducible k-points) to 42 s (3,050 irreducible k-points) on 4 vCPUs (Intel Xeon), summing to 53 s.", "BoltzTraP2, band interpolation and Boltzmann transport (8 atoms, 2 bands, 8,611 irreducible k-points): 3.0 min on 32 vCPUs (Intel Xeon).", "Together these used 3.1 vCPU-hours."]}}